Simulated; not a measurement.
{"title": "First ligand exchange, on α-cristobalite SiO₂(101) with 4.9 single silanols per nm²: Zr(NMe₂)₄ binds at O–H and loses NMe₂ as HNMe₂", "sort": "first ligand exchange", "process": "Steps of this sort occur in a precursor's half-cycle of atomic layer deposition. These molecules and this surface are one of many combinations that were calculated for comparison, and need not be a working process.", "equation": "O–H* + Zr(NMe₂)₄ → O–Zr(NMe₂)₃* + HNMe₂", "notation": "A star marks what is bound to the surface. NMe₂ is dimethylamido.", "surface": "α-cristobalite SiO₂(101) with 4.9 single silanols per nm²", "molecules": ["Zr(NMe₂)₄, tetrakis(dimethylamido)zirconium (TDMAZ)", "HNMe₂, dimethylamine"], "series": [{"series": "on several surfaces: Zr(NMe₂)₄ binds at X–H and loses NMe₂ as HNMe₂", "what_changes": "the surface", "here": "α-cristobalite SiO₂(101) with 4.9 single silanols per nm²"}, {"series": "on α-cristobalite SiO₂(101) with 4.9 single silanols per nm²: M(NMe₂)₄ binds at O–H and loses NMe₂ as HNMe₂", "what_changes": "the central atom M", "here": "Zr"}, {"series": "on α-cristobalite SiO₂(101) with 4.9 single silanols per nm²: ZrL₄ binds at O–H and loses L as HL", "what_changes": "the ligand L", "here": "NMe₂"}, {"series": "on α-cristobalite SiO₂(101) with 4.9 single silanols per nm²: a precursor of Zr binds at O–H and loses NMe₂ as HNMe₂", "what_changes": "the rest of the precursor", "here": "Zr(NMe₂)₄"}, {"series": "on α-cristobalite SiO₂(101) with 4.9 single silanols per nm²: Zr(NMe₂)₄ loses one NMe₂ after another, the first as it arrives from the gas", "what_changes": "the number of ligands already lost", "here": 0}], "method": {"slab": "The slab was cut from the bulk crystal, with two sheets of tetrahedra. Its lowest layers are held at the bulk's places, and their cut bonds are capped with H. Its top was annealed with the learned potential PET-MAD-S 1.6, and r²SCAN+rVV10 then chose among several forms. The cell has r²SCAN+rVV10's own lattice constants. For this record DFT relaxed all but the 40 held atoms of the slab's 112 (Si₃₂H₁₆O₆₄), in a periodic cell of 12.86 by 12.86 Å at 99° (1.63 nm²) that is 27.5 Å high.", "dft": "Plane-wave PAW DFT in our DFT code, with a cutoff of 540 eV (around which the plane waves fade out), the Γ point alone, Gaussian smearing of 0.01 eV and a dipole correction. Each gas is one molecule in a box, at the same cutoff. Structures were converged on r²SCAN+rVV10's own forces, to 0.03 eV/Å unless a doubt says otherwise, by our optimiser, in which a learned potential only chooses the next point. Each energy is then a single point with a search for lower electronic states, magnetic ones included. The values in HSE06-D3(BJ), rev-vdW-DF2, RPBE and ωB97M-V are such single points on r²SCAN+rVV10's structures, and not those methods' own minima or saddles. RPBE has no dispersion term, so can put a state that dispersion binds, as it does a large adsorbed molecule, far too high.", "search": "Paths were searched with the potential PET-MAD (PET-MAD-S 1.6, learned from r²SCAN without spin), with D3(BJ) added. From 16 choices of reacting atoms it relaxed 215 poses with the bonds half made, tried to climb from 33 of them to saddles, and drove the bonds from 20 other starts, and found 28 paths, repeats included. The choices were of these sorts: at an OH bonded to one Si, with that group's own hydrogen; at an OH bonded to one Si, with the proton of a neighbour, an OH bonded to one Si; at an OH bonded to one Si, with that group's own hydrogen, from a start that also touches an OH bonded to one Si. A second learned potential made 175 further searches for saddles and relaxed 200 poses of the adsorbed gas. One of the lowest paths was then tried in DFT. A lower path, or another reaction altogether, may exist. Any barrier between the gas and the path's start wasn't searched for in DFT.", "zero_point_terms": "They are harmonic, from the vibrations of 16 atoms at and around the reacting bonds, with all the others held. Each is for r²SCAN+rVV10's own states, and needn't suit a method whose value is between others. None is given for a value whose free molecule isn't wholly among those atoms."}, "known_errors": ["This sort of step missed our check against measurements. Against 4 measured apparent activation energies, of silanes with silica's OH and of water with Al–CH₃, with zero-point terms added, r²SCAN+rVV10 was off by 0.27 eV on average (31% of their mean size), and too low in 2. On the same structures the error was 0.26 eV (30%) in HSE06-D3(BJ), 0.28 eV (33%) in rev-vdW-DF2, 0.48 eV (56%) in RPBE. Of 5 differences over 0.3 eV between those cases, r²SCAN+rVV10 had the right sign in 3, and was off by 0.45 eV (55%) on average. One reference was measured in supercritical CO₂, and one is our slope through two measured rates. No barrier of a metal precursor, or on a nitride, was checked. As a rough test of energies, one molecule's ligand exchanges in r²SCAN+rVV10 released this share of a whole cycle's measured heat, which includes the film's condensation: 72% for Al₂O₃.", "In 97 random steps of this kind, searched with one potential, a second search with twice the tries found a path more than 0.1 eV lower, or one with no barrier, in 16, where barriers averaged 0.9 eV. Three slower ones hadn't ended, and neither search can find a mechanism that wasn't among its routes.", "On our structures, mostly of non-metals, VASP's single points repeated 133 of r²SCAN+rVV10's barriers to 0.008 eV on average (1% of their mean size), and 159 reaction energies to 0.012 eV (1%). A finer k-mesh moved such values by under 0.01 eV on average (under 1%), and by 0.17 eV at most.", "Energies are electronic ones, extrapolated to no smearing, with no zero-point, thermal or entropy terms and no spin–orbit coupling. They hold for this slab and coverage, and the slab's size wasn't varied for this case."], "reacting_bonds": {"site_and_mechanism": "at an OH bonded to one Si, with that group's own hydrogen", "bonds_to_form": ["H109–N124", "Zr113–O105"], "bonds_to_break": ["O105–H109"], "bonds_free_to_break_or_stay": ["Zr113–N124"]}, "outcome": "No barrier was found along this path. DFT followed it downhill to the reacted state. It starts 0.47 eV below the reactants apart, with the gas's nearest atom 2.5 Å from one of the surface's. The gas can also stay whole, as the adsorbed complex, and the barrier from that is unknown. The path's largest rise is from the path's end to the products apart.", "values": [{"quantity": "barrier from the path's start to its end", "definition": "No saddle was found, in r²SCAN+rVV10. The other methods didn't test that.", "eV": {"r²SCAN+rVV10": 0.0}}, {"quantity": "largest rise", "definition": "Each method's own largest rise from one state to a later one, between the reactants and the products, among the states that it calculated, but for the adsorbed complex. In r²SCAN+rVV10 it's from the path's end to the products apart.", "eV": {"r²SCAN+rVV10": 0.94, "HSE06-D3(BJ)": 0.83, "rev-vdW-DF2": 0.82, "RPBE": 0.0, "ωB97M-V": 1.0}, "agreement": "The slab's 4 methods with dispersion span 0.18 eV, or 19% of r²SCAN+rVV10's value.", "zero_point_term_to_add_eV": {"r²SCAN+rVV10": -0.09}}, {"quantity": "adsorption energy", "definition": "The energy of the adsorbed complex less that of the reactants apart. It's negative where the gas binds, before it reacts. Only places near the reacting sites were searched.", "eV": {"r²SCAN+rVV10": -1.12, "HSE06-D3(BJ)": -1.15, "rev-vdW-DF2": -0.97, "RPBE": 0.24, "ωB97M-V": -1.03}, "agreement": "The slab's 4 methods with dispersion agree on the sign, and span 0.18 eV, or 16% of r²SCAN+rVV10's value. RPBE, without dispersion, has the opposite sign to r²SCAN+rVV10."}, {"quantity": "reaction energy", "definition": "The energy of the products apart less that of the reactants apart. It's negative where the step releases energy. The surface after was relaxed from this path's end, and may not be in its lowest form.", "eV": {"r²SCAN+rVV10": -1.69, "HSE06-D3(BJ)": -1.78, "rev-vdW-DF2": -1.57, "RPBE": -0.91, "ωB97M-V": -1.68}, "agreement": "The slab's 4 methods with dispersion agree on the sign, and span 0.21 eV, or 12% of r²SCAN+rVV10's value. RPBE, without dispersion, has the same sign as r²SCAN+rVV10."}, {"quantity": "reaction energy to the lowest product found", "definition": "The same equation's energy, to the lowest product of a separate search over sites and conformers, which a learned potential proposed and DFT relaxed. No path to that product was calculated. This case's series take this value. Its route or site, before it relaxed: at an OH bonded to one Si, with that group's own hydrogen. In it O98 is bonded to Si74 and Zr113; Zr113 is bonded to O98, N142, N124, N133 and O105. It's the lower of the two in r²SCAN+rVV10, but in RPBE the product of the plain reaction energy lies lower.", "eV": {"r²SCAN+rVV10": -1.9, "HSE06-D3(BJ)": -1.94, "rev-vdW-DF2": -1.72, "RPBE": -0.79, "ωB97M-V": -1.94}, "agreement": "The slab's 4 methods with dispersion agree on the sign, and span 0.22 eV, or 12% of r²SCAN+rVV10's value. RPBE, without dispersion, has the same sign as r²SCAN+rVV10."}, {"quantity": "reaction energy before anything leaves", "definition": "The energy of the path's end less that of the reactants apart.", "eV": {"r²SCAN+rVV10": -2.63, "HSE06-D3(BJ)": -2.61, "rev-vdW-DF2": -2.39, "RPBE": -0.75, "ωB97M-V": -2.68}, "agreement": "The slab's 4 methods with dispersion agree on the sign, and span 0.29 eV, or 11% of r²SCAN+rVV10's value. RPBE, without dispersion, has the same sign as r²SCAN+rVV10."}, {"quantity": "desorption energy of what leaves", "definition": "The energy of the products apart less that of the path's end. It includes the surface's relaxation afterwards, and no barrier to it was searched for.", "eV": {"r²SCAN+rVV10": 0.94, "HSE06-D3(BJ)": 0.83, "rev-vdW-DF2": 0.82, "RPBE": -0.16, "ωB97M-V": 1.0}, "agreement": "The slab's 4 methods with dispersion agree on the sign, and span 0.18 eV, or 19% of r²SCAN+rVV10's value. RPBE, without dispersion, has the opposite sign to r²SCAN+rVV10.", "zero_point_term_to_add_eV": {"r²SCAN+rVV10": -0.09}}], "states": {"about": "All of these are r²SCAN+rVV10's, unless a key names another method. An atom's number is its place in the cell, and a bonded neighbour is any atom within about 1.3 times the sum of the covalent radii, which at a saddle can be a mere contact. Energies count from the surface before the step, with any arriving gas far away. Stiff vibrations are the harmonic ones above 1300 cm⁻¹, of the atoms around the reacting bonds alone. A slab's gap and edges are those of the whole thin slab at its k-points, surface states and underside included, so they aren't the material's own. Where a molecule has no bound empty level, its LUMO is a state of its box. The dipole is the whole cell's, and is positive where its positive end is on top.", "in_order": [{"state": "the surface before the step", "is": "a minimum", "lengths_Å": {"O105–H109": 0.96}, "stiff_vibrations_per_cm": [3799], "bonded_neighbours_Å": {"O105": "H109 0.96, Si81 1.63", "H109": "O105 0.96"}, "bader_charges_e": {"O105": -1.45, "H109": 0.62}, "gap_eV": {"r²SCAN+rVV10": 6.72, "HSE06-D3(BJ)": 7.77}, "band_edges_from_the_vacuum_eV": {"r²SCAN+rVV10": {"highest_filled": -8.31, "lowest_empty": -1.59}, "HSE06-D3(BJ)": {"highest_filled": -9.17, "lowest_empty": -1.4}}, "dipole_e_Å": -0.08}, {"state": "the arriving gas", "is": "a molecule of ZrC₈H₂₄N₄", "lengths_Å": {"Zr113–N124": 2.06}, "bonded_neighbours_Å": {"Zr113": "N142 2.06, N124 2.06, N133 2.06, N115 2.06", "N124": "C123 1.44, C125 1.45, Zr113 2.06"}, "bader_charges_e": {"Zr113": 2.36, "N124": -1.26}, "homo_lumo_gap_eV": {"r²SCAN+rVV10": 4.14, "HSE06-D3(BJ)": 4.75}}, {"state": "the adsorbed complex", "is": "a minimum off the path, the lowest that was found with the gas whole, which may lie at another site", "energy_eV": -1.12, "lengths_Å": {"Zr113–N124": 2.08, "N124–H102": 1.7, "N133–H109": 1.75}, "bonded_neighbours_Å": {"H102": "O98 1.01", "H109": "O105 1.00", "Zr113": "N115 2.03, N142 2.05, N124 2.08, N133 2.10, C114 2.89", "N124": "C123 1.46, C125 1.46, Zr113 2.08", "N133": "C134 1.46, C132 1.46, Zr113 2.10"}, "bader_charges_e": {"H102": 0.62, "H109": 0.62, "Zr113": 2.35, "N124": -1.27, "N133": -1.26, "sum over the atoms from the gas": 0.16}, "gap_eV": {"r²SCAN+rVV10": 4.12, "HSE06-D3(BJ)": 4.78}, "dipole_e_Å": 0.77}, {"state": "the path's start", "is": "no minimum, but the point from which DFT's free relaxation began, as the potential's search placed it", "energy_eV": -0.47, "lengths_Å": {"H109–N124": 2.49, "Zr113–O105": 3.62, "O105–H109": 0.97, "Zr113–N124": 2.08}}, {"state": "the path's end", "is": "a minimum", "energy_eV": -2.63, "lengths_Å": {"H109–N124": 1.02, "Zr113–O105": 2.07, "O105–H109": 2.3, "Zr113–N124": 2.39}, "bonded_neighbours_Å": {"O105": "Si81 1.58, Zr113 2.07", "H109": "N124 1.02", "Zr113": "N133 2.04, N142 2.10, N115 2.11, N124 2.39, O105 2.07", "N124": "H109 1.02, C125 1.47, C123 1.47, Zr113 2.39"}, "bader_charges_e": {"O105": -1.56, "H109": 0.41, "Zr113": 2.46, "N124": -1.11}, "gap_eV": {"r²SCAN+rVV10": 3.57, "HSE06-D3(BJ)": 4.31}, "dipole_e_Å": 0.49}, {"state": "the surface after the step", "is": "a minimum", "lengths_Å": {"Zr113–O105": 1.98}, "bonded_neighbours_Å": {"O105": "Si81 1.60, Zr113 1.98", "Zr113": "O105 1.98, N133 2.02, N142 2.04, N115 2.13"}, "bader_charges_e": {"O105": -1.51, "Zr113": 2.43}, "gap_eV": {"r²SCAN+rVV10": 4.22, "HSE06-D3(BJ)": 4.97}, "band_edges_from_the_vacuum_eV": {"r²SCAN+rVV10": {"highest_filled": -5.1, "lowest_empty": -0.88}, "HSE06-D3(BJ)": {"highest_filled": -5.73, "lowest_empty": -0.76}}, "dipole_e_Å": 0.67}, {"state": "the leaving gas", "is": "a molecule of C₂H₇N", "lengths_Å": {"H109–N124": 1.01}, "bonded_neighbours_Å": {"H109": "N124 1.01", "N124": "H109 1.01, C123 1.45, C125 1.45"}, "bader_charges_e": {"H109": 0.34, "N124": -1.03}, "homo_lumo_gap_eV": {"r²SCAN+rVV10": 5.15, "HSE06-D3(BJ)": 5.61}}]}, "structures": {"about": "Positions in Å of the reacting groups and the atoms that hold them, with the vacuum along +z. The slab is periodic in its plane, so two bonded atoms may be printed a cell apart. The minima and saddles are r²SCAN+rVV10's.", "the path's start": "Si81 5.04 12.28 12.81; O105 4.68 11.66 14.27; H109 5.23 11.01 14.73; Zr113 4.22 11.22 17.84; C114 1.30 10.39 17.28; N115 2.69 10.03 17.13; C116 2.84 8.66 16.67; H117 0.74 10.29 16.34; H118 0.80 9.75 18.03; H119 1.20 11.43 17.61; H120 2.34 7.96 17.35; H121 3.89 8.38 16.60; H122 2.39 8.51 15.68; C123 7.14 11.28 16.49; N124 6.02 10.55 17.04; C125 6.44 9.23 17.48; H126 7.54 10.81 15.58; H127 6.85 12.30 16.23; H128 7.98 11.35 17.20; H129 5.62 8.71 18.00; H130 7.28 9.28 18.18; H131 6.74 8.59 16.64; C132 4.39 14.18 16.75; N133 3.77 13.21 17.63; C134 2.65 13.77 18.36; H135 5.23 13.74 16.22; H136 4.76 15.05 17.31; H137 3.69 14.56 15.99; H138 2.22 13.03 19.04; H139 2.96 14.63 18.98; H140 1.85 14.12 17.69; C141 3.83 9.59 20.51; N142 4.19 10.84 19.89; C143 4.44 11.84 20.91; H144 3.67 8.80 19.77; H145 4.60 9.25 21.22; H146 2.89 9.68 21.09; H147 4.71 12.81 20.48; H148 3.55 12.00 21.54; H149 5.25 11.54 21.58", "the path's end": "Si81 5.00 12.32 12.79; O105 4.79 11.64 14.20; H109 6.14 9.96 15.01; Zr113 4.16 11.50 16.18; C114 1.13 10.69 16.81; N115 2.33 10.47 16.01; C116 2.52 9.06 15.69; H117 0.24 10.35 16.27; H118 1.18 10.15 17.76; H119 1.01 11.75 17.02; H120 2.53 8.43 16.59; H121 3.46 8.90 15.15; H122 1.72 8.69 15.04; C123 7.31 11.25 16.05; N124 6.20 10.28 15.97; C125 6.43 9.13 16.86; H126 8.27 10.77 15.85; H127 7.15 12.04 15.32; H128 7.33 11.68 17.05; H129 5.61 8.42 16.76; H130 6.48 9.48 17.88; H131 7.37 8.62 16.60; C132 4.53 14.60 15.57; N133 3.88 13.53 16.30; C134 2.96 14.06 17.29; H135 5.28 14.21 14.89; H136 5.03 15.29 16.27; H137 3.81 15.19 14.99; H138 2.52 13.25 17.89; H139 3.48 14.73 17.99; H140 2.15 14.62 16.82; C141 4.00 10.15 19.02; N142 4.43 11.30 18.25; C143 5.18 12.21 19.08; H144 3.48 9.43 18.39; H145 4.84 9.62 19.50; H146 3.32 10.44 19.83; H147 5.47 13.10 18.52; H148 4.59 12.55 19.95; H149 6.10 11.75 19.49"}, "run_times": ["search for the step's paths with the learned potential PET-MAD and D3(BJ) (149 atoms): 5,875 s on 16 vCPUs (AMD EPYC).", "first guesses at the step's saddles with the learned potential PET-MAD and D3(BJ) (149 atoms): 627 s on 16 vCPUs (AMD EPYC).", "searches for saddles and their ends with a learned potential, and not DFT, 3 runs (149 atoms): 47 to 263 s each on one shared H100.", "turning groups about their bonds, with no energies: 2 s on 4 vCPUs (AMD EPYC).", "relaxations with a learned potential, and not DFT, 2 runs (139 to 149 atoms): 58 to 62 s each on one shared H100.", "checks of the proposed structures with the learned potential PET-MAD and D3(BJ), 2 runs (149 atoms): 53 to 1,196 s each on 8 vCPUs (AMD EPYC).", "r²SCAN+rVV10 relaxation in our DFT code, with the learned potential PET-MAD choosing the steps, 10 runs (112 to 149 atoms): 40 to 280 s each on 16 vCPUs (AMD EPYC, Intel Xeon).", "r²SCAN+rVV10 single point in our DFT code, with a search for lower electronic states, 12 runs (112 to 149 atoms): 43 to 136 s each on 16 vCPUs (AMD EPYC).", "r²SCAN+rVV10 relaxation of a molecule in our DFT code, with the learned potential PET-MAD choosing the steps (37 atoms): 56 s on 16 vCPUs (AMD EPYC).", "r²SCAN+rVV10 single point of a molecule in our DFT code, with a search for lower electronic states (37 atoms): 48 s on 16 vCPUs (AMD EPYC).", "r²SCAN+rVV10 search for saddles and their ends in our DFT code, with the learned potential PET-MAD choosing the steps (149 atoms): 326 s on 16 vCPUs (AMD EPYC).", "search for the lowest product with the learned potential PET-MAD and D3(BJ) (149 atoms): 1,215 s on 16 vCPUs (AMD EPYC).", "r²SCAN+rVV10 relaxation of a molecule in our DFT code, with the learned potential PET-MAD choosing the steps, 2 runs (10 atoms): 21 to 32 s each on 8 vCPUs (AMD EPYC).", "r²SCAN+rVV10 single point of a molecule in our DFT code, with a search for lower electronic states, 2 runs (10 atoms): 19 to 31 s each on 8 vCPUs (AMD EPYC).", "rev-vdW-DF2 single point in our DFT code, with a search for lower electronic states, 2 runs (112 to 139 atoms): 34 to 67 s each on 16 vCPUs (AMD EPYC).", "RPBE single point in our DFT code, with a search for lower electronic states, 2 runs (112 to 139 atoms): 29 to 44 s each on 16 vCPUs (AMD EPYC, Intel Xeon).", "HSE06-D3(BJ) single point in our DFT code, with a search for lower electronic states, 2 runs (112 to 139 atoms): 17 to 18 s each on one H200.", "ωB97M-V single point in our DFT code, with a search for lower electronic states, 2 runs (112 to 139 atoms): 29 to 31 s each on one H200.", "rev-vdW-DF2 single point of a molecule in our DFT code, with a search for lower electronic states (37 atoms): 21 s on 16 vCPUs (AMD EPYC).", "RPBE single point of a molecule in our DFT code, with a search for lower electronic states (37 atoms): 14 s on 16 vCPUs (AMD EPYC).", "HSE06-D3(BJ) single point of a molecule in our DFT code, with a search for lower electronic states (37 atoms): 14 s on one H200.", "ωB97M-V single point of a molecule in our DFT code, with a search for lower electronic states (37 atoms): 23 s on one H200.", "rev-vdW-DF2 single point of a molecule in our DFT code, with a search for lower electronic states (10 atoms): 15 s on 8 vCPUs (AMD EPYC).", "RPBE single point of a molecule in our DFT code, with a search for lower electronic states (10 atoms): 8 s on 8 vCPUs (AMD EPYC).", "HSE06-D3(BJ) single point of a molecule in our DFT code, with a search for lower electronic states (10 atoms): 19 s on 8 vCPUs (AMD EPYC).", "ωB97M-V single point of a molecule in our DFT code, with a search for lower electronic states (10 atoms): 45 s on 8 vCPUs (AMD EPYC).", "rev-vdW-DF2 single points on 3 structures in our DFT code, with a search for lower electronic states (149 atoms): 192 s on 16 vCPUs (AMD EPYC).", "RPBE single points on 3 structures in our DFT code, with a search for lower electronic states (149 atoms): 123 s on 16 vCPUs (AMD EPYC).", "HSE06-D3(BJ) single points on 3 structures in our DFT code, with a search for lower electronic states (149 atoms): 37 s on one H200.", "ωB97M-V single points on 3 structures in our DFT code, with a search for lower electronic states (149 atoms): 81 s on one H200.", "r²SCAN+rVV10 force constants by finite differences in our DFT code, 5 runs (37 to 149 atoms): 117 to 1,459 s each on 16 vCPUs (AMD EPYC, Intel Xeon).", "r²SCAN+rVV10 force constants by finite differences in our DFT code (10 atoms): 179 s on 8 vCPUs (AMD EPYC)."]}